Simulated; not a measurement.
{"formula": "YNbO4", "space_group": "C2/c", "property": "electric field gradients and quadrupole couplings", "method": {"name": "r²SCAN", "program": "dft", "known_error": "In our tests on 74 crystals, 83 quadrupole couplings of various elements lay typically 10% from the measured ones, and within 25% four times in five, though small ones can be far off."}, "notes": ["The gradients are for atoms at rest. Vzz is the tensor's principal value of largest size. A coupling is the size of eQVzz/h, for the isotope's tabulated quadrupole moment Q (Stone, IAEA, INDC(NDS)-0833, 2021). A site's number counts its element's sites in the structure's order.", "The remaining notes are on the crystal's structure and ground state.", "In a wide-gap oxide of Ti, V, Nb, Ta, Mo or W, the gap in r²SCAN is typically 0 to 15% below the measured edge of absorption, by our tests."], "caution": "Some of these results are doubtful; see the notes after them.", "values": {"sites": {"Y": {"Vzz_1e21_V_per_m2": 2.82, "asymmetry": 0.41}, "Nb": {"Vzz_1e21_V_per_m2": -10.0, "asymmetry": 0.48, "Vzz_axis": "at 65° to its shortest bond (to O)", "isotope": "93Nb", "quadrupole_coupling_size_MHz": 77.6, "highest_NQR_line_MHz": 12.7}, "O1": {"Vzz_1e21_V_per_m2": -1.15, "asymmetry": 0.82, "isotope": "17O", "quadrupole_coupling_size_MHz": 0.71, "highest_NQR_line_MHz": 0.193}, "O2": {"Vzz_1e21_V_per_m2": -2.04, "asymmetry": 0.7, "isotope": "17O", "quadrupole_coupling_size_MHz": 1.26, "highest_NQR_line_MHz": 0.35}}}, "structure": {"cell": {"a": 7.084, "b": 10.985, "c": 5.093, "beta": 131.81}, "sites": [["Y", "4e", 0, 0.1285, 0.25], ["Nb", "4e", 0, 0.6081, 0.25], ["O", "8f", 0.1604, 0.2896, 0.6617], ["O", "8f", 0.2469, 0.4675, 0.2017]], "relaxed_in": "r²SCAN", "starting_structure": "a measured one from the Crystallography Open Database"}, "ground_state": {"method": "r²SCAN", "program": "dft", "energy_above_hull_meV_per_atom": 0, "magnetic_order": "none"}, "notes_on_the_results": {"notes": ["By Löwdin's projections, Nb's d orbitals hold 3.08 electrons, and dxy + dx²−y² − (dxz + dyz)/2 − dz² is −0.07, with z along the axis of Vzz. These counts move charge from anions to cations, so they compare only between sites with like neighbours, and to about 0.03 electron. A positive imbalance makes Vzz more positive, but uneven p orbitals, which aren't counted, often outweigh it.", "Where the asymmetry is near 1, Vzz's sign and axis say little."]}, "run_times": {"this_property": ["r²SCAN single point with electric field gradients (12 atoms, 288 k-points): 22 s on 4 vCPUs (Intel Xeon).", "r²SCAN single point (12 atoms, 288 k-points): 9 s on 4 vCPUs (AMD EPYC).", "Together these used 2.1 vCPU-minutes."]}}